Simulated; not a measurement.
{"formula": "AgBSe2", "space_group": "P-1", "property": "band gap", "method": {"name": "HSE06, without phonons or spin–orbit coupling, but for the values that name the coupling", "program": "dft", "known_error": "In our tests on 80 compounds of Cu or Ag, HSE06 missed the measured gap by 0.35 eV on average, and was usually too narrow."}, "caution": "The crystal's structure or ground state is in some doubt; see the notes after the results.", "structure": {"cell": {"a": 4.411, "b": 7.189, "c": 7.056, "alpha": 59.59, "beta": 85.59, "gamma": 88.16}, "sites": [["Ag", "2i", 0.245, 0.1204, 0.5056], ["B", "2i", 0.1033, 0.5802, 0.6024], ["Se", "2i", 0.1013, 0.7085, 0.2771], ["Se", "2i", 0.2682, 0.6894, 0.7714]], "relaxed_in": "r²SCAN+rVV10", "starting_structure": "a calculated one from the Alexandria database"}, "values": {"band_gap_eV": 1.67, "gap_type": "direct", "valence_top_at": "Γ", "conduction_bottom_at": "Γ", "least_direct_gap_eV": 1.67, "band_gap_with_spin_orbit_eV": 1.65}, "ground_state": {"method": "r²SCAN+rVV10", "program": "dft", "energy_above_hull_meV_per_atom": 117, "band_gap_eV": 1.12, "magnetic_order": "none"}, "notes_on_the_results": {"notes": ["The gap with spin–orbit coupling is HSE06's, less the 0.02 eV that the coupling takes from the gap in r²SCAN on this structure.", "The remaining notes are on the crystal's structure and ground state.", "Another structure of this formula, one built by analogy with a form of CuBSe₂, in space group I-42d, lies 71 meV per atom below the crystal."]}, "run_times": {"this_property": ["HSE06 single point with band energies (8 atoms, 96 k-points, bands at 1 k-point): 35 s on 16 vCPUs (AMD EPYC).", "r²SCAN single point (8 atoms, 60 k-points): 9 s on 4 vCPUs (AMD EPYC).", "r²SCAN single point (8 atoms, 210 k-points): 9 s on 16 vCPUs (AMD EPYC).", "r²SCAN single point with band energies (8 atoms, 60 k-points, bands at 178 k-points): 8 s on 16 vCPUs (AMD EPYC).", "r²SCAN single point with band energies (8 atoms, 60 k-points, bands at 22 k-points): 10 s on 4 vCPUs (AMD EPYC).", "r²SCAN+SOC single point with band energies (8 atoms, 60 k-points, with a search for the band edges over many further k-points): 12 s on 16 vCPUs (AMD EPYC).", "Together these used 18 vCPU-minutes.", "Of these, the runs added for a study of the band edges with spin–orbit coupling (methods run: r²SCAN, r²SCAN+SOC) used 9.0 vCPU-minutes.", "A calculation may also rest on runs that weren't added for it."]}}